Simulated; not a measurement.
{"material": "amorphous Ge₂₅As₅Se₄₇Te₂₃", "family": "selector and phase-change alloys", "design": {"base": "Se", "second": "As", "second_percent": 5, "third": "Ge", "third_percent": 25, "fourth": "Te", "fourth_percent": 23}, "nominal_atomic_percent": {"As": 5.0, "Ge": 25.0, "Se": 47.0, "Te": 23.0}, "method": "A learned potential (a NEP) cooled 6 melts of about 100 atoms (starting temperature 1200 K) at 0.7 K/ps, under 0.3 GPa, and another, PET-MAD, annealed them. r²SCAN+rVV10 then relaxed each glass's atoms and volume at 0 K. The melts were cooled under a load, which was chosen to bring six trial glasses near their measured densities. So fast a quench leaves more disorder than a real glass has, and the composition may really crystallise or unmix. VASP then calculated the cells in r²SCAN+rVV10 at one k-point, without spin. A cell counts as relaxed if no force is over 0.15 eV/Å. A learned potential proposes how the ions follow a strain or a field, and directions in which it slides are pinned. That can leave one cell's modulus a fifth too high. The moduli are Voigt's averages, an upper bound. Neighbours are counted within 0.4 Å of the sum of their covalent radii but not across four-membered rings, and their means are over the atoms. The mean bond length averages each kind of bond's median. The formation energy is from the elements' crystals and molecules, whose runs had their own cutoff and k-meshes, with no correction. The electrons' responses are plain r²SCAN's. The spectrum is of independent electrons on a finer mesh, with the empty bands raised by HSE06's shift. Tauc's line is fitted where α is 100,000 to 400,000 per cm. The index is at 1550 nm, from that spectrum alone. The index leaves out the defects' absorption, below the Tauc gap or under 0.25 eV in r²SCAN. A nearly gapless cell's index can be a fifth from the others'.", "check_against_measurements": {"summary": "Against measurements on chalcogenide films and glasses, this method's mean error, and its root-mean-square error in a change, were: density 3% low and 4% (32 cases, and 1 with no value); Young's modulus 14% low and 20% (32 cases); index 7% high and 11% (18 cases); dielectric constant κ 4% high and 24% (8 cases, and 2 with no value); Tauc gap 22% low and 29% (27 cases). Over amorphous materials of all sorts, they were 1% high and 2% for 50 bond lengths, and 1% high and 13% for 53 coordination numbers. Between like materials the Tauc gap did no better than predicting no change. There were too few cases to judge dielectric constant κ. No formation energy or thermal conductivity was compared.", "properties": {"density": {"bar": "met", "least_change_taken_as_resolved": "10%"}, "Young's modulus": {"bar": "missed, with an error in a change of 20%, against a bar of 13% and 44% for predicting no change", "least_change_taken_as_resolved": "22%"}, "refractive index": {"bar": "missed, with an error in a change of 11%, against a bar of 3.5% and 22% for predicting no change", "least_change_taken_as_resolved": "13%"}, "mean bond length": {"bar": "missed, with an error in a change of 2.7% among films, against a bar of 2% and 22% for predicting no change", "least_change_taken_as_resolved": "4%"}, "mean coordination number": {"bar": "missed, with an error in a change of 13% (15% among films), against a bar of 10% and 69% for predicting no change", "least_change_taken_as_resolved": "17%"}}, "failed": {"Tauc gap, between like materials": "an error in a change of 29%, against a bar of 9% and 24% for predicting no change"}}, "remarks": ["Tauc's line is fitted to the cells' mean r²SCAN spectrum of independent electrons, raised by that much, where α is 100,000 to 400,000 cm⁻¹."], "caution": "Some of these results are doubtful; see the notes after them.", "density_g_per_cm3": {"mean": 4.652, "standard_error": 0.025, "cells": 6}, "youngs_modulus_gpa": {"mean": 18.408, "standard_error": 0.818, "cells": 6}, "refractive_index": {"mean": 3.123, "standard_error": 0.071, "cells": 4}, "static_dielectric_constant": {"mean": 13.812, "standard_error": 0.852, "cells": 4}, "tauc_gap_ev": {"mean": 0.961, "standard_error": 0.085, "cells": 4}, "mean_coordination": {"mean": 2.573, "standard_error": 0.01, "cells": 6}, "mean_bond_length_angstrom": {"mean": 2.474, "standard_error": 0.002, "cells": 6}, "formation_energy_ev_per_atom": {"mean": -0.096, "standard_error": 0.002, "cells": 6}, "reuss_lower_bound_on_youngs_modulus_gpa": 16.709, "neighbours": {"As": {"As": {"number": 0.2, "median_distance_angstrom": 2.52}, "Ge": {"number": 0.367, "median_distance_angstrom": 2.504}, "Se": {"number": 1.467, "median_distance_angstrom": 2.422}, "Te": {"number": 0.967, "median_distance_angstrom": 2.659}}, "Ge": {"As": {"number": 0.073, "median_distance_angstrom": 2.504}, "Ge": {"number": 0.133, "median_distance_angstrom": 2.539}, "Se": {"number": 3.1, "median_distance_angstrom": 2.388}, "Te": {"number": 0.647, "median_distance_angstrom": 2.611}}, "Se": {"As": {"number": 0.156, "median_distance_angstrom": 2.422}, "Ge": {"number": 1.649, "median_distance_angstrom": 2.388}, "Se": {"number": 0.043, "median_distance_angstrom": 2.354}, "Te": {"number": 0.181, "median_distance_angstrom": 2.581}}, "Te": {"As": {"number": 0.21, "median_distance_angstrom": 2.659}, "Ge": {"number": 0.703, "median_distance_angstrom": 2.611}, "Se": {"number": 0.37, "median_distance_angstrom": 2.581}, "Te": {"number": 0.812, "median_distance_angstrom": 2.784}}}, "spectrum": {"note": "Near and below the gap it includes the defect states that so fast a quench leaves.", "photon_energy_ev": [0.5, 1.0, 1.5, 2.0, 2.5, 3.0, 3.5, 4.0], "epsilon_2": [0.039, 1.009, 3.305, 5.104, 6.916, 8.122, 7.919, 7.694]}, "notes_on_the_results": {"remarks": ["Cell 3's response to a field is kept, but is doubtful. Its gap in r²SCAN is under 0.25 eV on the spectrum's finer mesh, and defect levels often inflate such a cell's ε∞, which here is 9.5.", "Where a cell's gap on that mesh is over 0.25 eV, ε∞ is 8.0, 9.6, 9.4.", "HSE06's highest filled and lowest empty levels at Γ, which may be a defect's, lie 1.09, 0.71, 0.63, 1.28 eV apart in the cells. It puts the six levels on each side of the gap 0.44 eV further apart, on average, than r²SCAN does.", "The cells' own indices are 2.910, 3.235, 3.199, 3.136, and those cells' mean density is 4.663 g/cm³."]}, "run_times": ["melt and quench on a learned NEP in LAMMPS, and an anneal on PET-MAD-S 1.6, 6 runs (99 to 101 atoms): 817 to 924 s each on 4 vCPUs (AMD EPYC).", "r²SCAN+rVV10 relaxation in VASP, 6 runs (99 to 101 atoms): 626 to 1,415 s each on 16 vCPUs (AMD EPYC, Intel Xeon).", "r²SCAN response to a field in VASP, 4 runs (99 to 101 atoms): 1,009 to 3,460 s each on 16 vCPUs (AMD EPYC, Intel Xeon).", "r²SCAN+rVV10 force constants in VASP, 4 runs (99 to 101 atoms): 547 to 832 s each on 16 vCPUs (AMD EPYC, Intel Xeon).", "r²SCAN+rVV10 elastic constants in VASP, 6 runs (99 to 101 atoms): 706 to 1,048 s each on 16 vCPUs (AMD EPYC, Intel Xeon).", "HSE06 levels in VASP, 4 runs (99 to 101 atoms): 148 to 216 s each on 16 vCPUs (AMD EPYC, Intel Xeon).", "r²SCAN optical spectrum in VASP, 4 runs (99 to 101 atoms): 514 to 661 s each on 16 vCPUs (AMD EPYC)."]}